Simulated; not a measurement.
{"formula": "CsLiHgTe2", "space_group": "I-4m2", "property": "point defect", "of": {"defect": "interstitial H"}, "method": {"name": "HSE06 supercell at one k-point, with the atoms held where r²SCAN+rVV10 left them after a search in PBEsol, and corrected for its size", "program": "VASP 6.6.1, with our DFT code for the band gap and the permittivities, and pydefect 0.10.1 for the correction", "known_error": "Hydrogen's levels were 0.09 eV from measured ones on average in eight semiconductors."}, "notes": ["Charges from +1 to −1 were calculated, in a supercell of 50 atoms whose images lie 10.7 Å apart. There, at one mean-value k-point, away from Γ, VASP relaxed ten defect structures with PBEsol, and then, with r²SCAN+rVV10, the best at each charge that the defect held. A relaxation stops, often at its first step in the second functional, once it is predicted to gain under 4 meV more in the first or 8 meV in the second, and that gain is counted. One that runs out of steps may have up to 50 meV left. The size correction (after Kumagai and Oba) uses a static permittivity of 10.1 to 13.8 by axis.", "Only its likeliest places were calculated, so a lower one may have been missed. Only the nearest neighbours are listed, so longer bonds may be left out.", "The remaining notes are on the crystal's structure and ground state.", "Without spin–orbit coupling, a narrow gap in r²SCAN+rVV10 of a compound of Sb, Te, Hg or Tl can be too wide as well as too narrow.", "With spin–orbit coupling a gap in r²SCAN+rVV10 is usually too narrow, so it needn't be nearer the real one than the gap without."], "caution": "Some of these results are doubtful; see the notes after them.", "structure": {"cell": {"a": 4.621, "c": 15.528}, "sites": [["Cs", "2a", 0, 0, 0], ["Li", "2c", 0, 0.5, 0.25], ["Hg", "2d", 0, 0.5, 0.75], ["Te", "4e", 0, 0, 0.3593]], "relaxed_in": "r²SCAN+rVV10", "starting_structure": "a guess, made by putting other elements into another crystal's structure, and relaxing or resizing it with learned potentials"}, "values": {"host_band_gap_eV": 1.5, "stable_charges": [1, -1], "further_charges_may_be_stable": true, "transition_levels": [{"charges": "+1/-1", "above_valence_band_eV": 1.43, "below_conduction_band_eV": 0.08}]}, "ground_state": {"method": "r²SCAN+rVV10", "program": "our DFT code", "energy_above_hull_meV_per_atom": 0, "magnetic_order": "none"}, "notes_on_the_results": {"notes": ["VASP then ran HSE06 on three of the defect's structures and on the perfect cell, with the atoms held. Those are the states that were stable in r²SCAN or might become so, and the hybrid hasn't tested any other charge. The valence-band top is the perfect cell's highest level, moved by r²SCAN's step from its k-point to the true top, and the gap of 1.5 eV is HSE06's by our DFT code. These values leave out spin–orbit coupling, which narrows the ground state's gap by 0.22 eV.", "As the Fermi level rises through the gap, the defect's charge goes from +1 to −1. (+1/−1) lies 1.43 eV above the valence-band top and 0.08 eV below the conduction-band bottom. It takes more than one electron at once, but there the charge 0 lies 0.06 eV higher by a hydrogen-like estimate, so near that a negative U isn't shown.", "Counting from the valence-band top, the study from r²SCAN+rVV10's energies, in the same gap, has (+1/−1) at 1.32 eV.", "At a charge of +1, it has 1 Te at 1.74 Å and 1 Li at 2.10 Å. At a charge of −1, it has 1 Te at 1.80 Å.", "The level (+1/−1) lies so near the conduction-band bottom that the charge −1 may not be stable.", "The remaining notes are on the crystal's structure and ground state.", "Learned potentials relaxed some other structures of this formula and put them higher, and DFT didn't calculate them, so one may still be lower."]}, "run_times": {"this_property": ["Our DFT code, r²SCAN single point, 2 runs (5 atoms): 5 s (75 k-points) and 7 s (243 k-points) on 4 vCPUs (Intel Xeon).", "Our DFT code, r²SCAN single point with band energies, 3 runs (5 atoms): from 9 s (75 k-points, bands at 3 k-points) to 16 s (75 k-points, bands at 54 k-points) on 4 vCPUs (Intel Xeon), summing to 36 s.", "Our DFT code, HSE06 single point (5 atoms, 147 k-points): 51 s on 16 vCPUs (Intel Xeon).", "Our DFT code, r²SCAN DFPT Γ-point phonons, permittivity and Born charges with their ground state (5 atoms, 147 k-points, 588-point k-mesh for the density and further k-points of its own for the field's response): 61 s on 16 vCPUs (Intel Xeon).", "pydefect, finite-size charge corrections, 19 runs: 2 to 4 s each on 4 vCPUs (AMD EPYC), summing to 55 s.", "Its runs, timed or not, include those on the perfect crystal, and the semilocal search for the defect's structures."]}}